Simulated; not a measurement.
{"material": "amorphous Y₀.₉Sc₀.₁O₁.₅ on 4H-SiC", "family": "amorphous insulators on GaN and silicon carbide", "design": {"channel": "4H-SiC", "host": "Y", "guest": "Sc", "share": 0.1, "nitrogen": 0}, "what": "one cell of amorphous Y₀.₉Sc₀.₁O₁.₅", "formula": "Sc4Y36O60", "method": "Quenched from the melt with the learned potential PET-MAD, which also gave the vibrations, and relaxed with its cell in r²SCAN (our DFT code). The gap with vibrations is from one snapshot, so its difference from the gap at rest is noisy. A gap is at Γ. It passes over one filled level for every 20 anions, and up to as many empty ones that are spread over fewer than ten atoms. The optical permittivity is from r²SCAN in VASP.", "check_against_measurements": {"summary": "Barriers for holes were compared with 18 photoemission values from three groups, mostly of simple oxides on GaN. A change of insulator within one group's values was 0.63 eV off, against 1.03 eV for predicting no change, but among the metal oxides alone it was hardly better than predicting no change. Barriers for electrons failed the same check (1.6 eV off, no better than no change), and oxynitrides, the interface's own dipole and the other properties are unchecked.", "properties": {"barrier for holes": {"bar": "missed, with an error in a change of 0.63 eV, where 0.5 was allowed and predicting no change gives 1.03", "least_change_taken_as_resolved": "0.65 eV"}}, "failed": {"barrier for electrons": "an error in a change of 1.63 eV, against a bar of 0.50 and 1.60 for predicting no change"}}, "known_limit": "Against 12 measured cases on GaN and SiC, ten of this method's conduction edges were within about 0.8 eV, as often high as low. MgO's was about 3 eV too low, and that of an oxide of Al and Ti 1.5 eV too high. So a change in the barrier for electrons between insulators was no better than predicting none.", "caveats": ["By our own rule, a cell is partly crystallised if its cations' strongest Bragg peak is over half a perfect crystal's. Glassy ones have 0.15 to 0.4 of it, and some lie between.", "The hybrid's gaps of these glasses can miss those of real films by about 2 eV either way. Silica's is 9.9 eV against a measured 8.9 (Afanas'ev and Stesmans, 2000), and MgO's barriers on GaN are 2.3 eV for holes and 0.1 for electrons, against a measured 1.2 and 2.8 (Supardan and colleagues, 2019)."], "quench_ps": 13.8, "partly_crystallised": false, "density_g_cm3": 4.826, "optical_permittivity_zz": 3.82, "gap_ev": {"r2scan": 4.21, "hse06": 5.175, "dielectric_dependent_pbe0": 6.016, "dielectric_dependent_pbe0_with_vibrations": 5.803}, "cations": {"Sc": {"anions_around": 5.5, "median_bond_angstrom": 2.082}, "Y": {"anions_around": 6.139, "median_bond_angstrom": 2.278}}, "largest_force_left_ev_angstrom": 0.012, "structure_from_learned_potential": {"lattice_angstrom": [[11.472, 0.0, 0.0], [0.0, 11.472, 0.0], [0.0, 0.0, 11.472]], "sites_fractional": [["O", 0.0535, 0.1933, 0.8912], ["Y", 0.7274, 0.8505, 0.3131], ["O", 0.5798, 0.0826, 0.6294], ["O", 0.5845, 0.824, 0.1836], ["Y", 0.1343, 0.0707, 0.0721], ["Y", 0.1468, 0.6018, 0.8662], ["O", 0.3908, 0.5606, 0.5887], ["Y", 0.8876, 0.2983, 0.215], ["O", 0.7611, 0.3603, 0.9006], ["O", 0.3259, 0.8204, 0.1755], ["Y", 0.3978, 0.447, 0.4177], ["O", 0.4086, 0.2921, 0.5604], ["Y", 0.2544, 0.9416, 0.3311], ["O", 0.5628, 0.522, 0.3566], ["O", 0.7582, 0.8576, 0.9496], ["Y", 0.6146, 0.7288, 0.0213], ["Y", 0.8368, 0.0276, 0.0513], ["Y", 0.152, 0.747, 0.1209], ["O", 0.3377, 0.8298, 0.6649], ["Y", 0.9424, 0.071, 0.7919], ["O", 0.5312, 0.1039, 0.8746], ["O", 0.9412, 0.1353, 0.6166], ["Y", 0.6377, 0.2298, 0.9705], ["Sc", 0.2226, 0.2507, 0.8846], ["O", 0.3848, 0.0691, 0.4558], ["O", 0.1209, 0.0415, 0.4456], ["O", 0.1464, 0.4059, 0.8443], ["O", 0.5086, 0.3519, 0.0577], ["O", 0.1245, 0.7971, 0.4422], ["Y", 0.9765, 0.3103, 0.5454], ["Y", 0.7467, 0.7711, 0.5971], ["O", 0.8467, 0.7029, 0.3027], ["Y", 0.2705, 0.7001, 0.5248], ["O", 0.2711, 0.1206, 0.7201], ["O", 0.9246, 0.3962, 0.7092], ["O", 0.2349, 0.5661, 0.0438], ["O", 0.6908, 0.2829, 0.5109], ["O", 0.1619, 0.3339, 0.5579], ["O", 0.2937, 0.356, 0.2841], ["Y", 0.9699, 0.0402, 0.3164], ["Y", 0.4495, 0.7064, 0.2778], ["Y", 0.6469, 0.9621, 0.8142], ["Sc", 0.5305, 0.1921, 0.4691], ["O", 0.0737, 0.5969, 0.2378], ["O", 0.7856, 0.4504, 0.2724], ["O", 0.0967, 0.9271, 0.2072], ["Y", 0.767, 0.0915, 0.5433], ["O", 0.9341, 0.7297, 0.5789], ["Y", 0.8907, 0.5878, 0.1494], ["Y", 0.419, 0.9545, 0.062], ["O", 0.2333, 0.2767, 0.0552], ["O", 0.7327, 0.5756, 0.0452], ["O", 0.3248, 0.584, 0.8185], ["O", 0.9251, 0.493, 0.485], ["O", 0.0583, 0.9227, 0.7406], ["O", 0.2785, 0.0324, 0.9508], ["O", 0.4889, 0.8379, 0.9151], ["Y", 0.4492, 0.1868, 0.7318], ["Y", 0.2369, 0.9252, 0.8018], ["O", 0.7753, 0.1044, 0.8909], ["O", 0.2979, 0.0665, 0.1906], ["O", 0.6244, 0.7904, 0.455], ["Sc", 0.6442, 0.1239, 0.245], ["O", 0.6266, 0.0458, 0.4044], ["O", 0.7874, 0.0078, 0.2286], ["Y", 0.6165, 0.4601, 0.1789], ["O", 0.1596, 0.7847, 0.9191], ["Y", 0.9969, 0.6565, 0.4024], ["Y", 0.241, 0.1643, 0.5348], ["O", 0.4944, 0.5963, 0.1168], ["Y", 0.1694, 0.4428, 0.1659], ["O", 0.8054, 0.9442, 0.6908], ["O", 0.1334, 0.5896, 0.6575], ["O", 0.9334, 0.6075, 0.8338], ["Y", 0.4595, 0.7029, 0.754], ["O", 0.5351, 0.261, 0.3074], ["O", 0.5362, 0.0969, 0.1172], ["Y", 0.3881, 0.2326, 0.1736], ["O", 0.9766, 0.1407, 0.1511], ["Y", 0.4965, 0.9195, 0.53], ["O", 0.3792, 0.8229, 0.4182], ["O", 0.9103, 0.2132, 0.3835], ["O", 0.3747, 0.3359, 0.8268], ["O", 0.7393, 0.2239, 0.1314], ["O", 0.9734, 0.7249, 0.0556], ["Y", 0.0139, 0.9075, 0.5593], ["Y", 0.4101, 0.4968, 0.9662], ["Y", 0.2743, 0.4417, 0.6823], ["Y", 0.7256, 0.4647, 0.463], ["O", 0.5632, 0.5915, 0.8717], ["Sc", 0.9511, 0.5647, 0.6565], ["O", 0.9845, 0.4149, 0.0902], ["O", 0.5891, 0.8269, 0.6871], ["O", 0.9906, 0.9746, 0.9649], ["O", 0.3088, 0.6003, 0.3608], ["Y", 0.7399, 0.5297, 0.8389], ["Y", 0.9619, 0.3581, 0.893], ["O", 0.7442, 0.5801, 0.6424], ["Y", 0.9477, 0.8033, 0.8937], ["O", 0.86, 0.94, 0.4477]]}, "structure_after_r2scan": {"lattice_angstrom": [[11.422, -0.335, 0.069], [-0.335, 11.362, 0.163], [0.069, 0.163, 11.521]], "sites_fractional": [["O", 0.0533, 0.1808, 0.8917], ["Y", 0.739, 0.8509, 0.3199], ["O", 0.5756, 0.0764, 0.632], ["O", 0.605, 0.8087, 0.1931], ["Y", 0.1268, 0.0402, 0.0472], ["Y", 0.1072, 0.5655, 0.9378], ["O", 0.3785, 0.5689, 0.61], ["Y", 0.9061, 0.3061, 0.1891], ["O", 0.7383, 0.359, 0.8851], ["O", 0.343, 0.8287, 0.1849], ["Y", 0.4068, 0.4508, 0.4575], ["O", 0.4383, 0.2841, 0.5607], ["Y", 0.2636, 0.9454, 0.3258], ["O", 0.5698, 0.5141, 0.3723], ["O", 0.7476, 0.8485, 0.9424], ["Y", 0.6019, 0.7268, 0.0268], ["Y", 0.8318, 0.031, 0.0463], ["Y", 0.1683, 0.7609, 0.1285], ["O", 0.3255, 0.8265, 0.6665], ["Y", 0.946, 0.0631, 0.7841], ["O", 0.523, 0.0936, 0.8766], ["O", 0.9494, 0.1288, 0.6058], ["Y", 0.6272, 0.2241, 0.9738], ["Sc", 0.2175, 0.2676, 0.9199], ["O", 0.3974, 0.075, 0.4213], ["O", 0.1324, 0.0454, 0.4325], ["O", 0.1199, 0.4023, 0.8543], ["O", 0.513, 0.3489, 0.0614], ["O", 0.1273, 0.8011, 0.4391], ["Y", 0.9898, 0.3111, 0.5339], ["Y", 0.731, 0.7543, 0.6029], ["O", 0.8534, 0.7082, 0.2921], ["Y", 0.2601, 0.7001, 0.5286], ["O", 0.2842, 0.0895, 0.6671], ["O", 0.933, 0.3838, 0.6998], ["O", 0.2364, 0.5826, 0.0777], ["O", 0.7211, 0.2637, 0.5023], ["O", 0.1779, 0.3392, 0.56], ["O", 0.3096, 0.3288, 0.3326], ["Y", 0.985, 0.0537, 0.3061], ["Y", 0.4591, 0.7119, 0.2871], ["Y", 0.6366, 0.9578, 0.8101], ["Sc", 0.5474, 0.1868, 0.4672], ["O", 0.0638, 0.5844, 0.2477], ["O", 0.7936, 0.4444, 0.2606], ["O", 0.094, 0.9204, 0.2084], ["Y", 0.769, 0.0766, 0.5487], ["O", 0.9195, 0.7314, 0.5721], ["Y", 0.8891, 0.5931, 0.1446], ["Y", 0.4014, 0.9702, 0.034], ["O", 0.2653, 0.3385, 0.076], ["O", 0.7255, 0.5809, 0.0456], ["O", 0.2835, 0.5911, 0.8468], ["O", 0.9203, 0.4903, 0.484], ["O", 0.0544, 0.9066, 0.7436], ["O", 0.2817, 0.0999, 0.9154], ["O", 0.4864, 0.8409, 0.9159], ["Y", 0.429, 0.1859, 0.7392], ["Y", 0.2374, 0.9411, 0.788], ["O", 0.7827, 0.1126, 0.8803], ["O", 0.2867, 0.0712, 0.1657], ["O", 0.6203, 0.7872, 0.4573], ["Sc", 0.6501, 0.1188, 0.2418], ["O", 0.6353, 0.0382, 0.4063], ["O", 0.7952, 0.0128, 0.2283], ["Y", 0.614, 0.455, 0.1891], ["O", 0.2195, 0.8776, 0.9765], ["Y", 0.9925, 0.6594, 0.4038], ["Y", 0.2593, 0.1815, 0.4975], ["O", 0.4839, 0.5861, 0.1349], ["Y", 0.2113, 0.4709, 0.2324], ["O", 0.8028, 0.9323, 0.6949], ["O", 0.1157, 0.5893, 0.6234], ["O", 0.9114, 0.6043, 0.8264], ["Y", 0.4326, 0.7016, 0.7695], ["O", 0.5633, 0.2618, 0.3004], ["O", 0.5331, 0.0931, 0.121], ["Y", 0.3926, 0.2313, 0.19], ["O", 0.985, 0.1385, 0.1291], ["Y", 0.4943, 0.9166, 0.5315], ["O", 0.3775, 0.8205, 0.4197], ["O", 0.9714, 0.2423, 0.3529], ["O", 0.3516, 0.3406, 0.8224], ["O", 0.7517, 0.2151, 0.1171], ["O", 0.0079, 0.7057, 0.0226], ["Y", 0.0195, 0.9098, 0.5531], ["Y", 0.3919, 0.491, 0.9863], ["Y", 0.2349, 0.4575, 0.703], ["Y", 0.734, 0.4496, 0.4582], ["O", 0.5413, 0.5914, 0.8815], ["Sc", 0.939, 0.5597, 0.655], ["O", 0.9703, 0.4348, 0.0488], ["O", 0.5762, 0.8184, 0.6882], ["O", 0.9727, 0.9578, 0.9581], ["O", 0.3052, 0.583, 0.3619], ["Y", 0.718, 0.5325, 0.8453], ["Y", 0.9321, 0.3307, 0.8791], ["O", 0.7357, 0.5635, 0.644], ["Y", 0.9216, 0.7953, 0.8787], ["O", 0.8714, 0.9499, 0.4433]]}, "run_times": ["r²SCAN and HSE06 on the channel's crystal in our DFT code (8 atoms): 8 s on 16 vCPUs (Intel Xeon).", "melt, quench and vibrations of the glass with PET-MAD, 6 runs (100 atoms): 819 to 1,998 s each on 4 vCPUs (AMD EPYC, Intel Xeon).", "r²SCAN relaxation of the glass in our DFT code, 6 runs (100 atoms): 170 to 833 s each on 16 vCPUs (AMD EPYC, Intel Xeon).", "levels of the glass in our DFT code, once with HSE06 and twice with dielectric-dependent PBE0, 6 runs (100 atoms): 193 to 390 s each on 16 vCPUs (AMD EPYC).", "melt and quench of the insulator on the channel with PET-MAD, 10 runs (275 atoms): 743 to 4,496 s each on 16 vCPUs (AMD EPYC, Intel Xeon).", "r²SCAN relaxation of the stack in our DFT code, 10 runs (371 atoms): 189 to 1,110 s each on 16 vCPUs (AMD EPYC, Intel Xeon)."]}